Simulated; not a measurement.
{"formula": "Mn2Al3Si3O11(OH)3", "space_group": "P2_1/m", "property": "the elastic constants, and the bulk, shear and Young's moduli", "method": {"name": "small strains, starting from the crystal as relaxed in revPBE", "program": "our DFT code", "run_in": "revPBE", "as_run": ["Our DFT code strained the relaxed crystal, in revPBE."], "in_general": "The cell is strained slightly along each independent direction, its atoms are relaxed, and the elastic constants are read from the stresses, in the ground state's own method and magnetic order. The moduli are Hill's means for a dense polycrystal at 0 K. They say how a perfect crystal gives at first, and nothing of when it yields or breaks. Our DFT code, VASP or ABINIT gives the forces and stresses, and our own scripts fit the constants to them. Outside our DFT code they also relax the atoms, and they correct VASP's stress for its cutoff.", "caveats": ["This is ideal sursassite. The mineral also holds some Ca, Mg and Fe."]}, "notes": ["Our DFT code strained the relaxed crystal, in revPBE."], "values": {"bulk_modulus_in_GPa": 114, "shear_modulus_in_GPa": 66, "Young's_modulus_in_GPa": 166}, "structure": {"cell": {"a": 8.846, "b": 5.855, "c": 9.865, "beta": 109.67}, "sites": [["Mn", "2e", 0.2559, 0.25, 0.3263], ["Mn", "2e", 0.3314, 0.25, 0.6906], ["Al", "2a", 0, 0, 0], ["Al", "2b", 0.5, 0, 0], ["Al", "2c", 0, 0, 0.5], ["H", "2e", 0.0522, 0.25, 0.7288], ["H", "2e", 0.2039, 0.25, 0.9682], ["H", "2e", 0.4523, 0.25, 0.1747], ["Si", "2e", 0.6599, 0.25, 0.4886], ["Si", "2e", 0.7058, 0.25, 0.8048], ["Si", "2e", 0.8079, 0.25, 0.1934], ["O", "2e", 0.0608, 0.25, 0.6305], ["O", "2e", 0.0857, 0.25, 0.9245], ["O", "2e", 0.415, 0.25, 0.0666], ["O", "2e", 0.4974, 0.25, 0.3509], ["O", "2e", 0.5687, 0.25, 0.8884], ["O", "2e", 0.5944, 0.25, 0.6307], ["O", "2e", 0.914, 0.25, 0.0839], ["O", "2e", 0.9472, 0.25, 0.3606], ["O", "4f", 0.187, 0.5166, 0.1675], ["O", "4f", 0.2268, 0.5131, 0.4995], ["O", "4f", 0.3073, 0.5229, 0.8342]], "relaxed_in": "revPBE", "starting_structure": "a measured one from the Crystallography Open Database"}, "notes_on_the_results": {"notes": ["Elastic constants in GPa (atoms relaxed under strains of about 1%, x along a and y in the plane of a and b, averaged over magnetic domains): C₁₁ = 181, C₁₂ = 74.4, C₁₃ = 69.3, C₂₂ = 248, C₂₃ = 48.1, C₃₃ = 230, C₄₄ = 45.1, C₅₅ = 69.9, C₆₆ = 80.2, C₁₅ = 21.6, C₂₅ = 20.3, C₃₅ = −0.3, C₄₆ = 18.0.", "A polycrystal, by Hill's mean: bulk modulus 114 GPa, shear modulus 66.1 GPa, Young's modulus 166 GPa, Poisson's ratio 0.26."]}, "run_times": {"this_calculation": ["Our DFT code, revPBE relaxation in a fixed cell for the elastic constants, 13 runs (100 atoms, 24 k-points, spin-polarised): from 65 s to 5.4 min (both of those: 5 steps) on 16 vCPUs, summing to 32 min."]}}